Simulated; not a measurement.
{"formula": "Mg2Sb", "space_group": "I4/mmm", "property": "electric field gradients and quadrupole couplings", "method": {"name": "r²SCAN", "program": "dft", "known_error": "In our tests on 74 crystals, 83 quadrupole couplings of various elements lay typically 10% from the measured ones, and within 25% four times in five, though small ones can be far off."}, "notes": ["The gradients are for atoms at rest. Vzz is the tensor's principal value of largest size. A coupling is the size of eQVzz/h, for the isotope's tabulated quadrupole moment Q (Stone, IAEA, INDC(NDS)-0833, 2021). A site's number counts its element's sites in the structure's order.", "Spin–orbit coupling is left out, which can move the gradients at and beside Sb. In our tests it moved some heavy elements' by next to nothing, and Bi's in Bi₂Se₃ by over half."], "caution": "Some of these results are doubtful; see the notes after them.", "structure": {"cell": {"a": 4.356, "c": 14.787}, "sites": [["Mg", "4c", 0, 0.5, 0], ["Mg", "4e", 0, 0, 0.163], ["Sb", "4e", 0, 0, 0.3591]], "relaxed_in": "r²SCAN", "starting_structure": "a guess, made by putting other elements into another crystal's structure, and relaxing or resizing it with learned potentials"}, "values": {"sites": {"Mg1": {"Vzz_1e21_V_per_m2": -0.52, "asymmetry": 0.23, "isotope": "25Mg", "quadrupole_coupling_size_MHz": 2.51, "highest_NQR_line_MHz": 0.745}, "Mg2": {"Vzz_1e21_V_per_m2": -0.87, "asymmetry": 0.0, "isotope": "25Mg", "quadrupole_coupling_size_MHz": 4.2, "highest_NQR_line_MHz": 1.26}, "Sb": {"Vzz_1e21_V_per_m2": -3.97, "asymmetry": 0.0, "Vzz_axis": "along c (towards a neighbouring Mg)", "isotope": "121Sb", "quadrupole_coupling_size_MHz": 52.2, "highest_NQR_line_MHz": 15.6}}}, "ground_state": {"method": "r²SCAN", "program": "dft", "energy_above_hull_meV_per_atom": 75, "magnetic_order": "none"}, "notes_on_the_results": {"notes": ["By Löwdin's projections, Sb's p orbital along the axis of Vzz holds 1.64 electrons, and the two across it 1.61 each on average. These counts move charge from anions to cations, so they compare only between sites with like neighbours, and to about 0.03 electron. In our tests an imbalance of under 0.2 electron followed the gradient poorly.", "At Mg1 and Mg2, a coarser mesh of k-points may change the gradient by up to a quarter, or by 0.04 × 10²¹ V/m² where it is small."]}, "run_times": {"this_property": ["r²SCAN single point with electric field gradients (6 atoms, 3,087 k-points): 9 s on 16 vCPUs (AMD EPYC).", "r²SCAN single point with electric field gradients (6 atoms, 1,728 k-points): 18 s on 4 vCPUs (AMD EPYC).", "r²SCAN single point (6 atoms, 800 k-points): 12 s on 4 vCPUs (AMD EPYC).", "Together these used 4.4 vCPU-minutes."]}}